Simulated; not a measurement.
{"material": "amorphous Si₅₄B₄₆ oxide", "nominal_atomic_percent": {"B": 16.61, "O": 63.9, "Si": 19.49}, "how_its_cells_were_made": "The learned potential PET-MAD-S 1.6 cooled 6 melts of about 97 atoms (starting temperature 4400 to 4500 K) at 120 K/ps, with its pressure corrected to DFT's, to 45% of their starting temperature, and then to 300 K in a few ps. VASP, in r²SCAN+rVV10 without spin, then relaxed each glass's atoms and volume at 0 K. Springs kept the hot anions from pairing. So fast a quench leaves more disorder than a real glass has, and the composition may really crystallise or unmix.", "cell": "Number 4 of 6. One cell's values scatter about the glass's.", "atoms_in_the_cell": {"B": 16, "O": 62, "Si": 19}, "structure": {"method": "A learned potential's quench, last relaxed in r²SCAN+rVV10 by our DFT code.", "cubic_cell_side_angstrom": 11.169, "positions_angstrom": {"B": [[3.22, 4.63, 4.14], [7.47, 9.79, 2.64], [1.59, 3.78, 10.87], [6.96, 6.68, 6.93], [0.17, 2.08, 0.03], [5.39, 4.2, 3.16], [6.13, 4.14, 7.43], [2.44, 0.97, 3.38], [6.3, 0.16, 5.79], [2.84, 0.58, 6.86], [2.46, 4.82, 1.83], [10.93, 8.07, 8.16], [9.52, 9.36, 10.94], [0.09, 8.38, 4.37], [1.61, 10.4, 5.14], [5.49, 10.97, 1.8]], "O": [[0.3, 8.29, 3.03], [4.26, 10.9, 1.24], [9.78, 6.91, 1.49], [9.56, 10.29, 9.95], [3.5, 8.39, 1.1], [7.15, 6.58, 1.32], [5.41, 0.55, 4.84], [5.32, 9.68, 8.83], [7.85, 9.48, 8.19], [5.79, 3.06, 3.83], [10.44, 9.26, 7.73], [7.96, 10.8, 3.41], [0.75, 8.02, 9.11], [1.25, 2.5, 10.47], [3.52, 0.17, 7.97], [0.01, 0.78, 0.38], [3.03, 7.09, 10.11], [3.15, 1.76, 6.27], [6.96, 4.86, 10.59], [8.18, 8.63, 2.6], [3.08, 10.1, 10.24], [1.59, 4.79, 9.98], [5.87, 1.01, 2.29], [9.52, 1.12, 4.79], [10.43, 6.94, 7.62], [1.48, 1.35, 2.49], [2.82, 3.68, 7.96], [5.8, 4.45, 1.88], [6.62, 3.39, 8.47], [8.09, 7.15, 6.28], [1.71, 10.22, 1.35], [7.29, 1.02, 6.17], [1.85, 10.92, 6.38], [10.59, 9.19, 0.62], [2.04, 6.16, 7.82], [1.14, 7.18, 0.81], [8.87, 1.71, 2.12], [6.1, 7.63, 7.42], [6.09, 10.09, 6.34], [2.9, 4.2, 5.38], [3.57, 1.72, 3.44], [3.26, 5.8, 1.31], [9.43, 0.35, 7.48], [5.11, 3.62, 6.69], [2.24, 10.95, 4.05], [8.11, 2.56, 10.67], [6.71, 5.35, 7.09], [8.36, 4.2, 1.53], [4.5, 5.01, 3.79], [8.4, 8.57, 11.13], [6.3, 9.87, 1.92], [2.25, 4.66, 3.18], [10.57, 10.98, 2.75], [10.39, 7.5, 4.99], [0.77, 9.31, 5.11], [9.24, 2.74, 6.8], [0.23, 4.07, 7.78], [9.65, 5.12, 6.15], [1.85, 3.93, 1.02], [3.04, 8.66, 8.02], [9.0, 4.37, 8.81], [10.45, 3.03, 0.43]], "Si": [[9.25, 0.61, 3.26], [9.83, 4.1, 7.41], [8.87, 1.29, 6.28], [0.62, 0.18, 1.74], [7.7, 3.78, 9.62], [9.65, 6.73, 6.2], [11.07, 7.89, 1.52], [3.54, 3.31, 6.58], [2.23, 7.47, 8.76], [1.61, 4.67, 8.35], [3.72, 9.94, 8.77], [5.18, 1.59, 3.63], [9.29, 10.18, 8.35], [8.34, 7.64, 1.32], [7.04, 5.01, 1.03], [2.74, 7.09, 0.53], [3.14, 9.91, 0.67], [8.92, 2.81, 0.92], [6.36, 9.22, 7.68]]}}, "density": {"method": "The volume that VASP's r²SCAN+rVV10 gave after the learned potential's quench.", "known_error": "It was 4% from the measured density (root mean square) in 45 oxide glasses and dense films.", "g_per_cm3": 2.02}, "thermal_conductivity": {"method": "Calculated by the harmonic theory of Allen and Feldman, in r²SCAN+rVV10 without spin, by our plane-wave PAW DFT code. That relaxed the cell's atoms again at its volume, to 0.003 eV/Å, and found its force constants by perturbation theory, at 500 eV and Γ. They were interpolated to 4×4×4 wavevectors, with the long-ranged forces of the Born charges. A mode's diffusivity sums its couplings to the others by the heat flux, and we gave that sum's delta function a Gaussian's standard deviation of 1.8 meV, which is four spacings of the lower half of the modes. The modes have Bose–Einstein statistics, and the structure is frozen at every temperature. Anharmonicity, the long free paths of sound waves, any electrons' heat and a film's interfaces are left out.", "known_error": "It usually reads low, and it failed its check on films. For about 55 bulk oxide glasses at room temperature, it gave a median 0.8 of the measured value, and 0.65 to 1.1 for eight in ten. About a quarter of those were measured as diffusivities, which we multiplied by our own heat capacities. For 19 oxide and nitride films the median was 0.8 too, but that range was 0.5 to 1.6, and it predicted the changes between one laboratory's films no better than assuming none. In–Zn and In–Ga–Zn oxides read 0.45 to 0.75, and no oxide of Hf or Zr could be checked. Other temperatures are nearly unchecked, and the cold values can be much lower still, as Si₃N₄'s was at 100 K.", "at_300_k_w_per_m_k": 0.782, "along_x_y_and_z_at_300_k_w_per_m_k": [0.766, 0.777, 0.802], "by_temperature_w_per_m_k": {"100 K": 0.389, "150 K": 0.533, "200 K": 0.639, "250 K": 0.719, "300 K": 0.782, "400 K": 0.872, "500 K": 0.933, "600 K": 0.975}}, "dielectric_response": {"method": "Perturbation theory in r²SCAN+rVV10 by our DFT code, on a shifted 2×2×2 mesh, with the ions' part from the harmonic modes at Γ. One soft mode can dominate that part in a cell.", "known_error": "These weren't themselves checked against measurements. In 356 oxide cells both constants were a median 2% above those of a method in VASP, whose static constant erred by about 25% against measured oxides. That one was 1.6 to 1.8 times too high for five of nine films with much La or Zr, and only 0.4 to 0.6 of the four highest measured constants, those of Nb₂O₅, SrTa₂O₆, LaLuO₃ and a bismuth borate.", "electronic_dielectric_constant": 2.11, "static_dielectric_constant": 3.56, "mean_born_charges_e": {"B": 2.25, "O": -1.58, "Si": 3.25}}, "run_times": ["r²SCAN+rVV10 relaxation, perturbation theory with a field and Allen–Feldman sums in our DFT code (97 atoms): 428 s on 16 vCPUs (AMD EPYC)."]}